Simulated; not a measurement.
{"formula": "CaAgSbTe3", "space_group": "P2_1/m", "property": "self-trapping of a carrier as a small polaron", "of": {"carrier": "hole"}, "method": {"name": "r²SCAN+rVV10 supercell at one k-point, searched from several distortions in PBEsol, with the carrier's self-interaction avoided by taking its energy from an orbital of the distorted, neutral cell and its forces from a run with a twentieth of it", "program": "VASP 6.6.1, with our DFT code for the permittivities", "known_error": "In 34 cases in oxides and halides, of which only three were free holes, it agreed with measurement on whether a carrier traps itself."}, "notes": ["A starting distortion around a single atom was calculated for Te, Ag and Sb, and for no other element.", "Only a few of the crystal's bonds and sites were distorted, so a trap elsewhere isn't ruled out.", "The values leave out spin–orbit coupling.", "The remaining notes are on the crystal's structure and ground state.", "r²SCAN+rVV10 puts Cu's and Ag's filled d levels too high, so such a compound's gap is typically 0.6 to 1.1 eV too narrow, and can close.", "With spin–orbit coupling a gap in r²SCAN+rVV10 is usually too narrow, so it needn't be nearer the real one than the gap without."], "structure": {"cell": {"a": 8.771, "b": 4.334, "c": 9.632, "beta": 102}, "sites": [["Ag", "2e", 0.0758, 0.25, 0.0797], ["Ca", "2e", 0.1802, 0.25, 0.7575], ["Sb", "2e", 0.6698, 0.25, 0.6532], ["Te", "2e", 0.0972, 0.25, 0.3831], ["Te", "2e", 0.5792, 0.25, 0.3379], ["Te", "2e", 0.7372, 0.25, 0.9901]], "relaxed_in": "r²SCAN+rVV10", "starting_structure": "a calculated one from the Alexandria database"}, "values": {"trapping_energy_eV": 0.0}, "ground_state": {"method": "r²SCAN+rVV10", "program": "our DFT code", "energy_above_hull_meV_per_atom": 73, "magnetic_order": "none"}, "notes_on_the_results": {"notes": ["The supercell has 48 atoms, and its images lie 11.6 Å apart. In that cell, at one mean-value k-point, away from Γ, VASP relaxed seven starting distortions with PBEsol, in which none bound the hole, and then the likeliest of them with r²SCAN+rVV10. In r²SCAN+rVV10, at that k-point, the undistorted cell's highest filled orbital is 67% on Te, 21% on Ag, 6% on Sb and 6% on Ca, counting only what lies within spheres about the atoms.", "No self-trapped hole was found. From the likeliest starting structure it spread too far to count as localised in both functionals, even when the forces that it exerts on the atoms were artificially increased. So the trapping energy is given as 0. A large polaron, wider than the cell, isn't ruled out."]}, "run_times": {"this_property": ["Our DFT code, r²SCAN single point, 2 runs (12 atoms): 12 s (30 k-points) and 23 s (120 k-points) on 4 vCPUs (AMD EPYC).", "Our DFT code, r²SCAN single point with band energies (12 atoms, 72 k-points, bands at 92 k-points): 21 s on 16 vCPUs (AMD EPYC).", "Our DFT code, r²SCAN single point with band energies, 2 runs (12 atoms, 72 k-points): 26 s (bands at 21 k-points) and 29 s (bands at 11 k-points) on 4 vCPUs (AMD EPYC).", "Our DFT code, r²SCAN DFPT Γ-point phonons, permittivity and Born charges with their ground state (12 atoms, 72 k-points, 216-point k-mesh for the density and further k-points of its own for the field's response): 8.4 min on 16 vCPUs (Intel Xeon)."]}}